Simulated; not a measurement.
{"formula": "FeCr2Te4", "space_group": "C2/m", "property": "surface energy and work function", "of": {"face": "(1 0 0)", "termination": "half a plane of Cr, with 2 Te at 1.45 Å beneath it as cut"}, "method": {"name": "r²SCAN on a slab", "program": "dft", "known_error": "In our r²SCAN tests on four faces of Fe and Ni, work functions were 0.25 to 1.0 eV too low, and Fe's mean surface energy matched measurement; other magnets' are untested."}, "notes": ["The slab was started in the crystal's magnetic order, and no other was tried at the face.", "The surface stress is rough: in our test on one face of a metal, it went from 0.8 to 1.9 N/m with the mesh and the thickness.", "The moments are sizes, for each element's outermost atoms, however deep those lie. Each is within a sphere whose radius is about 0.4 of its atom's shortest bond, so a change in that bond at the face changes the value by that alone.", "The cut leaves half of one plane on each side, and a face that ends in a whole plane can have very different values.", "The cut breaks 21.0 Cr–Te (2.74 to 2.80 Å) and 7.0 Fe–Cr (3.02 Å) bonds per nm², for the two new faces together.", "The slab is bare and stoichiometric. A learned potential (PET-OMat) chose its cut and starting positions, from which r²SCAN relaxed it. A reconstruction may have been missed, and no other thickness was tried.", "The values leave out spin–orbit coupling.", "The remaining notes are on the crystal's structure and ground state.", "r²SCAN can give a metal moments that are too large, or that the real one lacks, and can choose the wrong order."], "caution": "Some of these results are doubtful; see the notes after them.", "structure": {"cell": {"a": 13.922, "b": 4.091, "c": 6.976, "beta": 120.53}, "sites": [["Fe", "2a", 0, 0, 0], ["Cr", "4i", 0.2518, 0, 0.2612], ["Te", "4i", 0.1256, 0, 0.4597], ["Te", "4i", 0.3718, 0, 0.0379]], "relaxed_in": "r²SCAN", "starting_structure": "a calculated one from the Materials Cloud three-dimensional crystals database, as copied in the data set Massive Atomic Diversity", "slab": {"atoms": 14, "thickness_A": 12.0, "surface_cell": {"a": 4.09, "b": 6.98, "gamma": 90.0}}}, "values": {"surface_energy_J_per_m2": 0.36, "work_function_eV": 5.3, "tensile_surface_stress_averaged_over_directions_N_per_m": 0.5, "outer_atoms_move_out_from_slab_middle_A": {"Cr": -2.81}, "moment_within_spheres_of_topmost_atoms_μB": {"Cr": 3.32, "Fe": 3.22}, "their_moment_within_spheres_in_the_crystal_μB": {"Cr": 3.28, "Fe": 3.24}}, "ground_state": {"method": "r²SCAN", "program": "dft", "energy_above_hull_meV_per_atom": 52, "magnetic_order": "ferromagnetic"}, "notes_on_the_results": {"notes": ["Relaxing forms new Cr–Te bonds of 2.82 Å in place of severed ones.", "It moves Cr atoms by up to 2.8 Å, so the values are of a face that has rearranged, and may no longer end as it was cut.", "The atoms of so soft a crystal can stay where the learned potential left them, with forces under the limit, so the outer atoms' moves are unsure.", "Another cut of this face gives 0.35 J/m²."]}, "run_times": {"this_property": ["The learned potential PET-OMat, first guess at the structure, which DFT may not use (7 atoms): 14 s on 4 vCPUs (AMD EPYC).", "The learned potential PET-OMat, screening and relaxations of candidate slabs, 3 runs (at most 96 atoms): from 26 s (1 face) to 2.4 min (16 faces) on 16 vCPUs, summing to 3.4 min.", "r²SCAN relaxation in a fixed cell, 5 runs (spin-polarised, cell with vacuum): from 38 s (14 atoms, 45 k-points, 5 steps) to 4.3 min (28 atoms, 25 k-points, 6 steps) on 16 vCPUs (AMD EPYC), summing to 12 min.", "r²SCAN single point, 10 runs (spin-polarised): from 53 s (14 atoms, 112 k-points, cell with vacuum) to 4.5 min (28 atoms, 56 k-points, cell with vacuum) on 16 vCPUs (AMD EPYC), summing to 23 min.", "Together these used 10 vCPU-hours.", "These runs were for 5 cuts of its faces together."]}}